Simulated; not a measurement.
{"formula": "NbPdB", "space_group": "Cmcm", "property": "electric field gradients and quadrupole couplings", "method": {"name": "r²SCAN", "program": "our DFT code", "known_error": "In our tests on 74 crystals, 83 quadrupole couplings of various elements lay typically 10% from the measured ones, and within 25% four times in five, though small ones can be far off."}, "notes": ["The gradients are for atoms at rest. Vzz is the tensor's principal value of largest size. A coupling is the size of eQVzz/h, for the isotope's tabulated quadrupole moment Q (Stone, IAEA, INDC(NDS)-0833, 2021).", "The gradient at Pd is what is left of large parts that cancel. In our repeats of gradients over 0.3 × 10²¹ V/m² that passed our other checks, our DFT code's and VASP's sizes differed by over a quarter at 3 of 36 sites of Pd and 12 of 55 of Pt."], "caution": "Some of these results are doubtful; see the notes after them.", "structure": {"cell": {"a": 3.387, "b": 14.231, "c": 3.107}, "sites": [["Nb", "4c", 0, 0.0903, 0.25], ["Pd", "4c", 0, 0.3025, 0.25], ["B", "4c", 0, 0.4696, 0.25]], "relaxed_in": "r²SCAN", "starting_structure": "a calculated one, made by putting other elements into a structure from the Materials Project or the Crystallography Open Database and relaxing it with the learned potential PET-OMat"}, "values": {"sites": {"Nb": {"Vzz_1e21_V_per_m2": -2.13, "asymmetry": 0.47, "isotope": "93Nb", "quadrupole_coupling_size_MHz": 16.5, "highest_NQR_line_MHz": 2.7}, "Pd": {"Vzz_1e21_V_per_m2": -1.87, "asymmetry": 0.73, "isotope": "105Pd", "quadrupole_coupling_size_MHz": 29.8, "highest_NQR_line_MHz": 8.24}, "B": {"Vzz_1e21_V_per_m2": -0.13, "asymmetry": 0.91, "Vzz_axis": "along c", "isotope": "11B", "quadrupole_coupling_size_MHz": 0.13, "highest_NQR_line_MHz": 0.074}}}, "ground_state": {"method": "r²SCAN", "program": "our DFT code", "energy_above_hull_meV_per_atom": 0, "magnetic_order": "none"}, "notes_on_the_results": {"notes": ["By Löwdin's projections, B's p orbital along the axis of Vzz holds 0.84 electrons, and the two across it 0.91 each on average. These counts move charge from anions to cations, so they compare only between sites with like neighbours, and to about 0.03 electron. In our tests an imbalance of under 0.2 electron followed the gradient poorly.", "At Nb and Pd, a coarser mesh of k-points may change the gradient by up to a quarter, or by 0.04 × 10²¹ V/m² where it is small.", "Where the asymmetry is near 1, Vzz's sign and axis say little."]}, "run_times": {"this_property": ["Our DFT code, r²SCAN single point with electric field gradients (6 atoms, 4,992 k-points): 13 s on 16 vCPUs (AMD EPYC).", "Our DFT code, r²SCAN single point with electric field gradients (6 atoms, 2,560 k-points): 23 s on 4 vCPUs (AMD EPYC).", "Our DFT code, r²SCAN single point (6 atoms, 1,200 k-points): 15 s on 4 vCPUs (AMD EPYC).", "Together these used 6.0 vCPU-minutes."]}}